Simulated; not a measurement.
{"about": "The threshold displacement energy is the least kinetic energy that one atom of a crystal has to be given for a defect to be left behind. It decides which ions and electrons damage the crystal in plasma etching, ion implantation and electron microscopy, and it depends strongly on the direction of the kick.", "case": "Sb, bonded to 6 Te, in Sb2Te3 (tetradymite structure), kicked in one direction (random direction 2, along [−1 0.13 0.87 0.07], 18° from pointing at a bonded neighbour)", "series": ["Displacing Sb, bonded to 6 Te, in Sb2Te3 (tetradymite structure), as the kick's direction (indexed in hexagonal axes) changes", "Displacing an atom A, bonded to 6 X, in crystals A2X3 of the tetradymite structure, with the kick's direction fixed (random direction 2, along [−1 0.13 0.87 0.07], 18° from pointing at a bonded neighbour), as the crystal changes"], "method": "Born–Oppenheimer molecular dynamics in r²SCAN, in VASP (plane waves to 300 eV, the PAW files Sb, Te, one mean-value k-point, no spin, and Gaussian smearing of 0.1 eV), in a cell of 140 atoms at the lattice constants of r²SCAN+rVV10. One atom of the relaxed crystal is given the kick, and our own velocity Verlet integrator moves the atoms on VASP's forces. Friction on the half of the atoms that lie farthest from the kick stands in for the rest of the crystal. A trajectory ends once every atom is back on a site of its own element, though not necessarily its first one, or once the damage has stopped changing. What is left is then relaxed, and counts as damage if an atom is still out of place and the cell lies over 0.5 eV above the perfect one. The kick is raised in strides of 20%, or more while no atom gets far, and the first stride that leaves damage is halved. Where an atom first went over 1.8 bonds and came back, at under two thirds of the threshold, the kicks 9.5% on either side are tried too. This is the bulk crystal, in which the next layer stops an atom that would leave a monolayer.", "limits": "The nuclei are classical and start at rest, with no thermal or zero-point motion, which would blur the threshold. The electrons stay in their lowest state without spin, so excited states and doping play no part. The cell as a whole is neutral, though a vacancy and an interstitial in it can take opposite charges. Damage counts as lasting if it's still there at the end, however small the barrier to its healing, so much of it may not survive at room temperature. A stronger kick doesn't always leave more damage, and a narrow window of damage can be missed between the kicks that were tried, or below them.", "tests_of_the_method": "The cell's size, the friction and the rules for ending a trajectory were tested without DFT, on 180 thresholds in eight classical models of Si, diamond, SiC, GaN, CdTe, quartz and MgO, against longer runs in cells of about 4,000 atoms with no friction, and with the damage relaxed in both. Of the thresholds for any damage, 60% were the same and 86% within 20%, but 8% differed by over a factor of 1.5, and those for a vacancy and an interstitial did about as well. In the same models a search in steps of 9.5% found a lower window of damage in a tenth of the cases, a median 30% lower. The PAW files' errors at short range are from two free atoms' energy in r²SCAN, in VASP at 400 eV, less that with all electrons, in PySCF. Of 24 relaxed vacancy–interstitial pairs that were drawn at random (in Al2O3, AlN, GaAs, Ge, MgO, Si3N4, SiC, SiGe, SiO2), and run for 0.5 ps at about 250 K, 24 lasted. ", "lab_check": "In crystals of this sort these thresholds haven't been checked against measurements. In oxides, the same method's least thresholds for O came out 60% and 72% under two measured ones.", "crystal_in_r²SCAN": {"name": "Sb2Te3 (tetradymite structure)", "axes_in_which_directions_are_indexed_Å": {"a": [4.286, 0.0, 0.0], "b": [-2.143, 3.712, 0.0], "c": [0.0, 0.0, 31.085]}, "volume_per_atom_Å³": 32.96, "masses_Da": {"Sb": 121.76, "Te": 127.6}, "shortest_distance_between_the_supercell's_images_Å": 17.2, "the_struck_atom's_bonds_Å": {"Te": [3.0, 3.0, 3.01, 3.17, 3.17, 3.18]}, "note": "The cell, and so its axes and volume, are r²SCAN+rVV10's.", "the_struck_atom's_Bader_charge": 0.59, "mean_Bader_charges": {"Sb": 0.59, "Te": -0.39}}, "direction": {"name": "random direction 2, along [−1 0.13 0.87 0.07], 18° from pointing at a bonded neighbour", "unit_vector": [-0.879, -0.373, 0.297], "atoms_near_its_line": [{"element": "Te", "ahead_Å": 2.84, "aside_Å": 0.95}, {"element": "Sb", "ahead_Å": 3.26, "aside_Å": 2.78}, {"element": "Sb", "ahead_Å": 3.77, "aside_Å": 2.04}]}, "threshold_displacement_energy_in_r²SCAN": {"for_any_lasting_damage": {"eV": 31.1, "between_eV": [29.7, 32.6]}, "for_a_vacancy_and_an_interstitial": {"eV": 31.1, "between_eV": [29.7, 32.6]}, "about": "Each is the middle of the two kicks that it lies between. The second needs an empty site: one that is left over when as many sites as possible are each given an atom of their own, within 0.8 of their shortest bond, or 0.65 for an atom of another element that has a nearer site. The second is usually sought up to three times the first, or 153 eV. The first also counts switched bonds and swapped atoms, if they cost over 0.5 eV. Either counts damage among any of the crystal's elements, and not only the struck one."}, "kicks_tried_in_r²SCAN": [{"kick_eV": 6.91, "outcome": "no damage: the crystal healed", "farthest_move_of_the_struck_atom_Å": 1.29, "most_kinetic_energy_of_another_atom_eV": 4.2, "fs": 391, "steps": 63, "drift_in_energy_as_percent_of_the_kick": -0.4}, {"kick_eV": 9.95, "outcome": "no damage: the crystal healed", "farthest_move_of_the_struck_atom_Å": 1.68, "most_kinetic_energy_of_another_atom_eV": 6.3, "fs": 479, "steps": 80, "drift_in_energy_as_percent_of_the_kick": -0.4}, {"kick_eV": 11.9, "outcome": "no damage: the crystal healed", "farthest_move_of_the_struck_atom_Å": 2.01, "most_kinetic_energy_of_another_atom_eV": 7.6, "fs": 553, "steps": 93, "drift_in_energy_as_percent_of_the_kick": -0.9}, {"kick_eV": 14.3, "outcome": "no damage: the crystal healed", "farthest_move_of_the_struck_atom_Å": 2.77, "most_kinetic_energy_of_another_atom_eV": 9.2, "fs": 839, "steps": 135, "drift_in_energy_as_percent_of_the_kick": -0.9}, {"kick_eV": 17.2, "outcome": "no damage: the crystal healed", "farthest_move_of_the_struck_atom_Å": 3.14, "most_kinetic_energy_of_another_atom_eV": 11.1, "fs": 839, "steps": 139, "drift_in_energy_as_percent_of_the_kick": -1.1}, {"kick_eV": 20.6, "outcome": "no damage: the crystal healed", "farthest_move_of_the_struck_atom_Å": 3.34, "most_kinetic_energy_of_another_atom_eV": 13.2, "fs": 841, "steps": 143, "drift_in_energy_as_percent_of_the_kick": -0.9}, {"kick_eV": 24.8, "outcome": "no damage: the crystal healed", "farthest_move_of_the_struck_atom_Å": 3.73, "most_kinetic_energy_of_another_atom_eV": 15.8, "fs": 850, "steps": 148, "drift_in_energy_as_percent_of_the_kick": -1.0}, {"kick_eV": 29.7, "outcome": "no damage: the crystal healed as it was relaxed", "farthest_move_of_the_struck_atom_Å": 4.02, "most_kinetic_energy_of_another_atom_eV": 18.8, "fs": 1444, "steps": 232, "drift_in_energy_as_percent_of_the_kick": -1.7}, {"kick_eV": 32.6, "outcome": "damage (empty sites: 1 Sb; atoms between sites or sharing one: 1 Sb; atoms on another element's site: 1 Sb and 1 Te)", "farthest_move_of_the_struck_atom_Å": 4.36, "most_kinetic_energy_of_another_atom_eV": 20.4, "stored_energy_eV": 3.13, "fs": 1899, "steps": 295, "drift_in_energy_as_percent_of_the_kick": -1.4}, {"kick_eV": 35.7, "outcome": "damage (empty sites: 1 Sb; atoms between sites or sharing one: 1 Sb and 1 Te; atoms on another element's site: 1 Sb and 1 Te)", "farthest_move_of_the_struck_atom_Å": 4.97, "most_kinetic_energy_of_another_atom_eV": 22.2, "stored_energy_eV": 3.89, "fs": 1528, "steps": 248, "drift_in_energy_as_percent_of_the_kick": -1.2}], "course_of_the_weakest_damaging_kick_in_r²SCAN": {"kick_eV": 32.6, "columns": ["fs", "the struck atom's distance from its site, Å", "its kinetic energy, eV", "the cell's potential energy, eV"], "rows": [[7.58, 0.54, 31.59, 1.0], [10.78, 0.77, 29.97, 2.57], [15.81, 1.1, 24.51, 7.54], [23.96, 1.52, 11.62, 13.81], [33.9, 1.83, 8.1, 5.17], [50.28, 2.25, 6.06, 6.27], [76.83, 2.77, 3.04, 9.22], [114.05, 3.22, 0.44, 13.03], [171.54, 3.28, 0.12, 18.59], [257.06, 3.61, 0.36, 18.37], [384.06, 4.0, 0.65, 16.84], [579.06, 3.27, 0.28, 14.46], [864.06, 3.99, 0.06, 12.67], [1291.56, 3.86, 0.0, 9.88]], "highest_potential_energy": {"eV": 18.96, "as_percent_of_the_kick": 58, "fs": 178.4, "the_struck_atom's_distance_from_its_site_Å": 3.29}, "most_kinetic_energy_of_another_atom": {"element": "Te", "eV": 20.41, "fs": 40.1}, "closest_approaches_Å": {"Sb–Sb": 2.35, "Sb–Te": 1.86, "Te–Te": 1.92}, "error_of_the_PAW_files_for_two_free_atoms_that_close_as_percent_of_the_kick": {"Sb–Sb": 0.0, "Sb–Te": 0.0, "Te–Te": 0.3}}, "what_it_leaves_in_r²SCAN": {"kick_eV": 32.6, "the_struck_atom_ends": "on another site of its own element, 4.2 Å from its start", "empty_sites": [{"element": "Sb", "from_the_struck_atom's_site_Å": 4.28}], "atoms_out_of_place": 3, "those_atoms": [{"atom": "another Sb (number 110)", "moved_Å": 5.23, "nearest_site": "Te", "from_that_site_Å": 2.75, "from_the_nearest_empty_site_or_its_periodic_image_Å": 8.0, "neighbours_Å": [["Te", 2.92], ["Te", 2.94], ["Te", 2.94], ["Te", 3.09], ["Te", 3.11], ["Te", 3.12]]}, {"atom": "another Sb (number 5)", "moved_Å": 3.09, "nearest_site": "Te", "from_that_site_Å": 0.38, "from_the_nearest_empty_site_or_its_periodic_image_Å": 3.09, "neighbours_Å": [["Te", 2.75], ["Sb", 2.95]]}, {"atom": "another Te (number 34)", "moved_Å": 2.45, "nearest_site": "Sb", "from_that_site_Å": 0.58, "from_the_nearest_empty_site_or_its_periodic_image_Å": 3.94, "neighbours_Å": [["Sb", 2.75], ["Te", 2.92], ["Te", 3.3], ["Te", 3.34], ["Te", 3.38]]}], "atoms_that_took_a_like_atom's_site": 1, "stored_energy_eV": 3.13, "stored_as_percent_of_the_kick": 10}, "energies_by_method": {"about": "Single points in VASP, without spin, on the r²SCAN structures from the kick of 32.6 eV, each less the perfect cell's energy in the same method. They show how far the methods agree on the energies behind the threshold, and aren't thresholds themselves.", "potential_energy_of_its_highest_frame": {"r²SCAN": {"eV": 18.96}, "PBEsol": {"eV": 17.13, "percent_over_r²SCAN": -9.6}, "RPBE": {"eV": 18.63, "percent_over_r²SCAN": -1.7}, "HSE06": {"eV": 17.59, "percent_over_r²SCAN": -7.2}, "with_other_settings": {"r²SCAN on four k-points": {"eV": 18.82, "percent_over_r²SCAN": -0.7}, "r²SCAN at 500 eV, with the PAW files Sb_d_GW, Te_GW": {"eV": 18.82, "percent_over_r²SCAN": -0.7}}, "the_methods_agree_on_its_sign": true}, "energy_stored_in_the_relaxed_damage": {"r²SCAN": {"eV": 3.13}, "PBEsol": {"eV": 2.86, "percent_over_r²SCAN": -8.6}, "RPBE": {"eV": 3.08, "percent_over_r²SCAN": -1.6}, "HSE06": {"eV": 2.93, "percent_over_r²SCAN": -6.4}, "with_other_settings": {"r²SCAN on four k-points": {"eV": 3.13, "percent_over_r²SCAN": 0.0}, "r²SCAN at 500 eV, with the PAW files Sb_d_GW, Te_GW": {"eV": 3.12, "percent_over_r²SCAN": -0.3}}, "the_methods_agree_on_its_sign": true}, "spin": "In r²SCAN, a start from parallel moments on the atoms around the damage finds no lower state with spin."}, "projectiles_from_r²SCAN's_threshold_for_any_damage": {"about": "The least energy with which each could hand a free atom of this element 31.1 eV, in one head-on collision. These aren't a real ion's thresholds: it loses energy on its way in and pushes on several atoms at once, but in a compound can hand on more by way of another element's atom.", "ions_eV": {"H": 955.0, "He": 252.0, "B": 104.0, "F": 66.6, "Ar": 41.8, "As": 33.0, "Xe": 31.1}, "electron_keV": 912.0}, "structures": {"about": "Lengths are in Å, positions are Cartesian, and atoms are counted from 0.", "primitive_cell": {"symbols": ["Sb", "Sb", "Te", "Te", "Te"], "cell": [[2.1429, 1.2372, 10.3616], [-2.1429, 1.2372, 10.3616], [0.0, -2.4744, 10.3616]], "positions": [[0.0, 0.0, 12.3389], [0.0, 0.0, 18.7458], [0.0, 0.0, 0.0], [0.0, 0.0, 6.6796], [0.0, 0.0, 24.4051]]}, "struck_atom_of_the_primitive_cell": 0, "supercell_in_primitive_vectors": [[-4, 1, 2], [0, 3, -4], [0, -4, 3]], "struck_atom_of_the_supercell": {"number": 0, "starts_at": [-2.148, -13.607, -8.38]}, "supercell_after_the_kick_of_32.6_eV": {"symbols": ["Sb", "Sb", "Te", "Te", "Te", "Sb", "Sb", "Te", "Te", "Te", "Sb", "Sb", "Te", "Te", "Te", "Sb", "Sb", "Te", "Te", "Te", "Sb", "Sb", "Te", "Te", "Te", "Sb", "Sb", "Te", "Te", "Te", "Sb", "Sb", "Te", "Te", "Te", "Sb", "Sb", "Te", "Te", "Te", "Sb", "Sb", "Te", "Te", "Te", "Sb", "Sb", "Te", "Te", "Te", "Sb", "Sb", "Te", "Te", "Te", "Sb", "Sb", "Te", "Te", "Te", "Sb", "Sb", "Te", "Te", "Te", "Sb", "Sb", "Te", "Te", "Te", "Sb", "Sb", "Te", "Te", "Te", "Sb", "Sb", "Te", "Te", "Te", "Sb", "Sb", "Te", "Te", "Te", "Sb", "Sb", "Te", "Te", "Te", "Sb", "Sb", "Te", "Te", "Te", "Sb", "Sb", "Te", "Te", "Te", "Sb", "Sb", "Te", "Te", "Te", "Sb", "Sb", "Te", "Te", "Te", "Sb", "Sb", "Te", "Te", "Te", "Sb", "Sb", "Te", "Te", "Te", "Sb", "Sb", "Te", "Te", "Te", "Sb", "Sb", "Te", "Te", "Te", "Sb", "Sb", "Te", "Te", "Te", "Sb", "Sb", "Te", "Te", "Te"], "cell": [[-10.7144, -8.6604, -10.3616], [-6.4286, 13.6091, -10.3616], [8.5715, -12.3719, -10.3616]], "positions": [[-6.38, -13.37, -8.45], [-2.16, -13.67, -2.08], [-2.12, -13.63, -20.73], [-2.11, -13.57, -14.03], [-2.11, -13.63, 3.65], [-2.25, -11.01, -6.34], [-4.33, -9.91, -1.97], [-4.29, -9.91, -20.69], [-4.22, -9.89, -14.08], [-4.24, -9.89, 3.63], [-6.36, -6.28, -8.3], [-6.43, -6.13, -2.0], [-6.42, -6.11, -20.7], [-6.4, -6.2, -14.06], [-6.38, -6.18, 3.66], [-6.4, -8.66, 1.94], [-6.42, -8.69, 8.38], [-6.4, -8.68, -10.42], [-6.47, -8.63, -3.65], [-6.46, -8.76, 14.05], [-8.52, -2.52, -8.41], [-8.59, -2.38, -1.93], [-8.56, -2.39, -20.7], [-8.57, -2.53, -14.07], [-8.37, -2.55, 3.85], [-8.55, -4.85, 2.11], [-8.58, -5.01, 8.4], [-8.55, -4.97, -10.39], [-8.58, -4.86, -3.67], [-8.57, -4.96, 14.03], [-10.71, 1.21, -8.42], [-10.67, 1.25, -1.95], [-10.74, 1.31, -20.81], [-10.78, 1.2, -14.05], [-10.81, -0.86, 2.41], [-2.28, -6.24, -8.19], [-2.16, -6.14, -2.04], [-2.15, -6.18, -20.78], [-2.11, -6.21, -13.96], [-2.13, -6.23, 3.51], [-2.14, -8.74, 1.85], [-2.36, -8.76, 8.68], [-2.24, -8.72, -10.29], [-2.19, -8.66, -3.71], [-2.18, -8.67, 14.17], [-4.31, -2.46, -8.42], [-4.33, -2.43, -2.06], [-4.3, -2.45, -20.71], [-4.2, -2.56, -14.04], [-4.22, -2.47, 3.64], [-4.31, -4.88, 1.88], [-4.32, -5.03, 8.5], [-4.3, -4.99, -10.33], [-4.32, -4.9, -3.73], [-4.33, -4.91, 14.07], [-6.44, 1.19, -8.43], [-6.47, 1.27, -1.92], [-6.46, 1.27, -20.66], [-6.49, 1.21, -14.21], [-6.4, 1.22, 3.75], [-6.43, -1.23, 2.01], [-6.38, -1.31, 8.28], [-6.43, -1.26, -10.41], [-6.46, -1.17, -3.68], [-6.43, -1.22, 14.0], [-8.7, 2.43, 2.26], [-8.59, 2.43, 8.25], [-8.57, 2.44, -10.43], [-8.58, 2.53, -3.61], [-8.57, 2.45, 13.94], [2.12, -8.81, 1.81], [2.17, -8.74, 8.51], [2.14, -8.69, -10.27], [2.17, -8.67, -3.75], [2.17, -8.68, 14.08], [-0.02, -2.44, -8.29], [0.03, -2.4, -2.09], [-0.02, -2.45, -20.82], [0.03, -2.48, -13.85], [0.02, -2.48, 3.49], [0.0, -4.95, 1.61], [-0.03, -4.96, 8.79], [-0.03, -4.97, -10.22], [-0.02, -4.92, -3.75], [-0.01, -4.93, 14.09], [-2.15, 1.26, -8.42], [-2.09, 1.25, -1.98], [-2.16, 1.25, -20.7], [-2.08, 1.21, -14.05], [-2.1, 1.2, 3.67], [-2.2, -1.18, 1.89], [-2.1, -1.12, 8.41], [-2.17, -1.22, -10.39], [-2.17, -1.19, -3.73], [-2.16, -1.18, 14.07], [-4.31, 2.48, 2.0], [-4.22, 2.55, 8.37], [-4.29, 2.44, -10.42], [-4.33, 2.5, -3.63], [-4.32, 2.5, 13.96], [-6.45, 6.16, 2.05], [-6.4, 6.19, 8.26], [-6.43, 6.15, -10.51], [-6.46, 6.17, -3.45], [-6.38, 6.14, 13.81], [6.42, -8.56, 1.93], [6.44, -8.75, 8.37], [6.46, -8.68, -10.33], [6.46, -8.63, -3.68], [6.49, -8.71, 14.06], [0.18, -5.04, 5.22], [4.32, -5.08, 8.45], [4.32, -4.99, -10.23], [4.35, -4.93, -3.73], [4.34, -4.96, 14.06], [2.3, -1.24, 1.95], [2.1, -1.04, 8.52], [2.15, -1.17, -10.25], [2.16, -1.2, -3.75], [2.17, -1.2, 14.06], [0.04, 2.43, 1.99], [0.0, 2.66, 8.44], [0.02, 2.55, -10.33], [-0.04, 2.48, -3.7], [-0.03, 2.55, 14.08], [0.01, 0.07, 12.42], [0.11, -0.07, 18.8], [0.02, 0.0, -0.07], [0.02, 0.06, 6.74], [0.03, -0.05, 24.43], [-2.09, 6.15, 2.05], [-2.12, 6.29, 8.47], [-2.14, 6.2, -10.45], [-2.17, 6.16, -3.64], [-2.21, 6.3, 14.11], [-4.27, 9.92, 2.03], [-4.19, 9.9, 8.32], [-4.25, 9.93, -10.46], [-4.27, 9.93, -3.47], [-4.23, 9.95, 13.93]]}}, "run_times": ["r²SCAN+rVV10 relaxation of the crystal's own cell in VASP (5 atoms): 5,179 s on 16 vCPUs (AMD EPYC).", "r²SCAN relaxation in VASP (140 atoms): 598 s on 32 vCPUs (AMD EPYC).", "a leg of a r²SCAN trajectory in VASP, 28 runs (140 atoms): 360 to 3,918 s each on 32 vCPUs (AMD EPYC, Intel Xeon).", "r²SCAN relaxation after a trajectory, in VASP, 3 runs (140 atoms): 956 to 1,035 s each on 32 vCPUs (AMD EPYC, Intel Xeon).", "single points in VASP (r²SCAN, PBEsol, RPBE), 3 runs (140 atoms): 188 to 345 s each on 32 vCPUs (AMD EPYC).", "single point in VASP (r²SCAN), 7 runs (140 atoms): 454 to 8,922 s each on 32 vCPUs (AMD EPYC, Intel Xeon).", "single points in VASP (r²SCAN, HSE06), 3 runs (140 atoms): 3,460 to 4,995 s each on 32 vCPUs (AMD EPYC).", "r²SCAN single point in VASP, with Bader's charges by critic2 (140 atoms): 302 s on 32 vCPUs (Intel Xeon)."]}